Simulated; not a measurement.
{"what": "Modifying a surface, as before an etch: added HF, on GaN(10-10), with one NH₂ on each top Ga and one H on each top N", "coverage": "8 HF molecules in the cell, which is 8.1 per nm², or 4/3 for each (1×1) cell of the unreconstructed face", "series": "The coverage changes, through 1, 2, 4, 6 and 8 in the cell.", "method": "Plane-wave PAW DFT in our DFT code, with a smooth cutoff centred on 570 eV, a Γ-centred 2×2 mesh, a dipole correction, and Gaussian smearing of 0.02 eV, extrapolated to zero. Slabs and gases were relaxed in r²SCAN+rVV10. RPBE, rev-vdW-DF2 and HSE06 are single points on the r²SCAN+rVV10 structures and lattice, and of those only rev-vdW-DF2 has dispersion. The cell keeps the untreated lattice, so a modified layer can be strained. Energies have no zero-point, thermal or spin–orbit terms, and none is a barrier. Each slab's energy had a search for lower electronic states, spin-polarised ones included (a lighter one in HSE06). Each gas is the lowest of a few shapes, in each functional's own lowest spin, which needn't be the measured ground state.", "starting_surface": "Ga₄₈H₃₆N₆₀, over 98.6 Å². The slab was cut from the bulk crystal, with 4 bilayers and the same ending on its back. That and the lowest 2 bilayers are held. The best arrangements from annealing with the learned potential PET-MAD-S were at most 0.01 eV lower in DFT.", "search": "Basin hopping with short anneals, on the learned potentials PET-MAD-XS and PET-MAD-S (1.6), which have no spin, tried 17,729 structures, with the added atoms on the surface, in its bonds and beneath it. The lowest structures on like materials, at a neighbouring coverage (after a further search) and with other added elements were also tried here, first on a learned potential. The structure shown was missed by this coverage's own search, and made from the lowest on a material with other elements of the same groups. The surface's own atoms could move, but none was added or lost. A structure didn't count if a molecule had come off (but for a hydride that hydrogen bonds hold), if two like added atoms had bonded, if one lay among the held atoms, or if it stood over 6 Å above the starting top. DFT calculated 17 of them and relaxed 13, with PET-MAD-S choosing the optimiser's steps. The lowest in this cell needn't be the real surface's form, nor one that it can reach.", "known_errors": "This surface's values haven't been checked against measurements. On elemental metals, r²SCAN+rVV10 overbound 14 measured adatoms by a mean 12% of their bonds (0.41 eV), and RPBE erred by 5%. Against nine measured enthalpies of reactions among main-group gases, the bare electronic energies were off by a mean 2% (0.16 eV) in r²SCAN+rVV10, 8% in RPBE, 5% in rev-vdW-DF2 and 2% in HSE06. Against four of tungsten's fluorides, which also lack spin–orbit coupling, r²SCAN+rVV10 overbound by a mean 7% (0.9 eV). Removal energies haven't been checked against measurements, and aren't etch rates. They can jump by several eV between coverages, with how well the hole heals. Of about 1,600 whose remaining atoms another calculation also reached, a fifth were over 10% lower with the rest in its lowest known form. RPBE's removal energies can be far below the others'. In one test each on Si, TiN and HfO₂, relaxing the slabs in RPBE at its own volume raised them by 1, 5 and 19% (up to 0.65 eV), which closed under a fifth of that difference. A second search, twice as hard and from another seed, ended over 0.05 eV a cell above or below the first in 3 of 78 plain overlayers, and in 33 of 76 rebuilt layers. Those 33 differed by a median 3% of the mean reaction energy (0.04 eV), and four by over 10%. On the same structures and one k-point, VASP differed from our DFT code by a mean 0.7% in both 173 reaction energies (0.01 eV) and 100 removal energies (0.03 eV). Lower structures can still have been missed. A rebuilt layer's shift of levels depends on the structure that its search ended in, which all the methods share. In 76 such layers a second search moved it by a mean 22% (0.24 eV) in r²SCAN+rVV10, and by up to 2 eV, with a change of sign. It moved 78 plain overlayers' shifts by a mean 4%, and seven of those by 0.05 to 0.5 eV.", "lowest_structure_in_r²SCAN+rVV10": "Back bonds broken in the cell: 6 (2 of them to the starting surface's bridging OH, NHₓ or F). Added atoms that lie beneath a neighbour, other than H on N, O or a halogen: 4. Atoms other than H, N, O, S and halogens that lie over 1.2 Å from the starting places that they best match: 2 Ga (up to 4.8 Å; 2 lifted by over 1.5 Å, and at most 3.3). Still whole: 0 of the 8 HF. New bonds to the starting surface's terminal groups aren't counted, though those can take part. Formed, and still on the surface: 4 NH₃ (4 bonded to an atom of the surface).", "reaction_energies_eV (negative is downhill)": [{"reaction": "HF(g) → HF(surface, split or whole)", "mean_from_the_starting_surface": {"r²SCAN+rVV10": -1.41, "RPBE": -1.04, "rev-vdW-DF2": -1.25, "HSE06": -1.21}, "methods_on_its_sign": "they agree", "mean_from_6_to_8_in_the_cell": {"r²SCAN+rVV10": -1.36, "RPBE": -1.19, "rev-vdW-DF2": -1.1, "HSE06": -1.28}}], "taking_off_an_atom": {"about": "The energy to take one atom of the surface into the gas, alone or with ligands from within 5 Å. PET-MAD-S ranked up to 12 unlike atoms that have enough within that reach, mostly with only their own and the nearest others, and DFT relaxed what the easiest of those left behind. That had no further search, so each value is an upper bound on its reaction's energy in this cell. A lone atom was taken from a modified site. Bonds and moves are net changes, since a like atom can drop into the hole. Only these products were tried.", "from_this_surface": [{"leaves_as": "GaF₃(g)", "its_unpaired_electrons_in_r²SCAN+rVV10": 0, "energy_eV": {"r²SCAN+rVV10": 4.71, "RPBE": 2.85, "rev-vdW-DF2": 4.15, "HSE06": 3.82}, "methods_on_the_sign": "they agree", "bonds_cut": {"Ga–N": 3}, "its_ligands": "It had 3 of its 3 ligands already.", "atoms_tried": 2, "largest_move_of_the_rest_Å": 2.9}, {"leaves_as": "NH₃(g)", "its_unpaired_electrons_in_r²SCAN+rVV10": 0, "energy_eV": {"r²SCAN+rVV10": 1.06, "RPBE": 0.55, "rev-vdW-DF2": 0.94, "HSE06": 0.8}, "methods_on_the_sign": "they agree", "bonds_cut": {"Ga–N": 1}, "its_ligands": "It had 3 of its 3 ligands already.", "atoms_tried": 2, "largest_move_of_the_rest_Å": 0.52, "with_the_rest_in_its_lowest_known_form": {"about": "Another calculation reached a lower structure of the remaining atoms, by taking NH₃ off the surface with added HF (8 in the cell), in another structure of that surface. Getting there from this one may take several hops, which weren't calculated.", "energy_eV": {"r²SCAN+rVV10": 0.87, "RPBE": 1.09, "rev-vdW-DF2": 0.58, "HSE06": 1.07}}}]}, "the_modified_layer": {"about": "All in r²SCAN+rVV10, as means over each group. For the surface's own atoms, two numbers are the values before and after the modification. Bonds are judged by distance. A back bond joins two of the starting surface's atoms, other than H and terminal groups, and counts as broken once it's 25% longer or another atom has gone into it. ICOHP (more negative for a stronger covalent bond, and not a bond energy) and the bond order ICOBI come from our DFT code's own, still provisional projection, and compare only between bonds of the same elements. Bader's charges are left out where their basins are in doubt. Löwdin's depend on the projection, and show only trends.", "added_atoms": [{"atoms": "4 F, bonded to 1 Ga", "height_over_those_Å": 1.55, "Bader_charge_e": -0.8, "Löwdin_charge_e": -0.56, "F–Ga": {"length_Å": 1.85, "range_Å": [1.81, 1.89], "ICOHP_eV": -5.96, "ICOBI": 0.53}}, {"atoms": "4 F, bonded to 1 Ga, with at least one of those over 0.6 Å above it", "height_over_those_Å": -0.88, "Bader_charge_e": -0.81, "Löwdin_charge_e": -0.58, "F–Ga": {"length_Å": 1.879, "ICOHP_eV": -5.48, "ICOBI": 0.47}}, {"atoms": "8 H, bonded to 1 N", "height_over_those_Å": 0.68, "Bader_charge_e": 0.39, "Löwdin_charge_e": 0.32, "H–N": {"length_Å": 1.019, "ICOHP_eV": -8.96, "ICOBI": 0.85}}], "lowest_and_highest_added_atom_over_the_starting_top_Å": [-2.98, 2.92], "mean_distance_to_the_nearest_like_added_atom_Å": {"F": 2.82, "H": 2.58}, "the_surface's_atoms": [{"atoms": "2 Ga, bonded to 1 F of the added atoms", "rise_Å": -0.07, "Bader_charge_e": [1.69, 1.8], "change_of_Löwdin_charge_e": 0.16, "back_bonds_an_atom": {"before": 3.0, "kept": 3.0}, "kept_back_bonds": {"to": "N", "length_Å": [1.954, 1.917], "ICOHP_eV": [-5.46, -5.75], "ICOBI": [0.643, 0.668]}}, {"atoms": "2 lifted Ga, bonded to 3 F of the added atoms", "rise_Å": 3.26, "Bader_charge_e": [1.69, 2.04], "change_of_Löwdin_charge_e": 0.31, "back_bonds_an_atom": {"before": 3.0, "kept": 0.0, "broken": 3.0}}, {"atoms": "4 N, bonded to 1 H of the added atoms", "rise_Å": -0.03, "Bader_charge_e": [-1.67, -1.51], "change_of_Löwdin_charge_e": 0.03, "back_bonds_an_atom": {"before": 4.0, "kept": 3.0, "broken": 1.0}, "kept_back_bonds": {"to": "Ga", "length_Å": [1.94, 1.944], "ICOHP_eV": [-5.75, -5.58], "ICOBI": [0.676, 0.641]}}, {"atoms": "4 lifted N, bonded to 1 H of the added atoms", "rise_Å": 2.52, "Bader_charge_e": [-1.31, -1.15], "change_of_Löwdin_charge_e": 0.18}], "broken_back_bonds_in_the_cell": 6}, "levels_eV": {"about": "The edges are the highest filled and lowest empty levels on the mesh, from the vacuum over the top face. The whole slab's are often states of its untreated back, so the upper half's take only levels with a third or more of their weight above about the starting slab's middle, and can jump by 1 eV or more as a level crosses that share. They are a thin slab's, which may be surface states, and aren't the bulk's ionisation energy or electron affinity.", "edges": {"r²SCAN+rVV10": {"before": {"whole_slab": [-5.07, -2.49], "upper_half": [-5.35, -2.49]}, "after": {"whole_slab": [-4.8, -2.18], "upper_half": [-5.07, -2.18]}}, "HSE06": {"before": {"whole_slab": [-5.7, -2.14], "upper_half": [-5.94, -2.14]}, "after": {"whole_slab": [-5.45, -1.84], "upper_half": [-5.67, -1.84]}}}, "rise_of_the_vacuum_level_over_the_held_atoms'_potential": {"r²SCAN+rVV10": -0.27, "RPBE": -0.25, "rev-vdW-DF2": -0.25, "HSE06": -0.25}}, "other_structures": {"others_that_r²SCAN+rVV10_relaxed_to_within_0.01_to_0.2_eV_a_cell": 0, "some_with_other_sites_or_bonds (which needn't be the next lowest)": [{"r²SCAN+rVV10_energy_above_this_one_eV_a_cell": 0.25, "added_atoms": "8 H bonded to 1 N; 4 F bonded to 1 Ga; 2 F bonded to 2 Ga; 2 F held by hydrogen bonds alone. Broken bonds of the surface's own: 0."}, {"r²SCAN+rVV10_energy_above_this_one_eV_a_cell": 0.37, "added_atoms": "8 H bonded to 1 N; 6 F bonded to 1 Ga; 2 F bonded to 1 Ga, with at least one of those over 0.6 Å above it. Broken bonds of the surface's own: 6. New ones: 2."}]}, "structure": {"about": "Relaxed in r²SCAN+rVV10, in Cartesian Å, and without its 84 deepest atoms.", "cell": [[10.845, 0.0, 0.0], [-4.937, 9.095, 0.0], [0.0, 0.0, 34.0]], "added": ["H 6.38 0.66 18.98", "H 3.91 5.20 18.98", "H -1.54 8.31 18.47", "H 0.92 3.77 18.47", "F 4.15 1.81 18.26", "F 1.68 6.36 18.26", "F 3.23 6.77 16.09", "F 5.70 2.22 16.09", "F 3.25 1.01 15.86", "F 0.78 5.56 15.86", "F -2.03 6.99 15.21", "F 0.44 2.45 15.21", "H 6.64 6.30 13.09", "H 9.11 1.76 13.09", "H 5.07 5.43 13.08", "H 7.54 0.89 13.08"], "others": ["H 4.28 3.84 18.11", "H 1.82 8.39 18.11", "N 4.07 4.84 18.05", "N 6.54 0.30 18.05", "H 2.17 2.83 17.91", "H -0.29 7.37 17.91", "H 7.34 0.78 17.66", "H 4.87 5.32 17.66", "N -0.98 8.09 17.66", "N 1.49 3.55 17.66", "H -1.58 7.71 16.93", "H 0.89 3.16 16.92", "Ga 2.36 5.29 16.85", "Ga 4.83 0.74 16.85", "H 4.19 3.93 15.60", "H 1.73 8.48 15.60", "H 0.38 7.63 15.56", "H 2.85 3.08 15.56", "N 3.19 4.03 15.41", "N 0.73 8.58 15.41", "H 1.64 0.50 14.48", "H -0.83 5.04 14.48", "H 4.76 7.74 14.46", "H 7.23 3.19 14.46", "H 1.90 6.47 14.42", "H 4.37 1.92 14.42", "Ga 2.93 4.52 13.57", "Ga 0.46 9.07 13.57", "Ga -2.28 7.60 13.53", "Ga 0.19 3.05 13.52", "N 1.72 0.18 13.51", "N -0.75 4.73 13.50", "N 4.87 7.67 13.45", "N 7.34 3.13 13.45", "N 2.04 6.23 13.43", "N 4.51 1.68 13.43", "Ga 8.35 4.49 12.68", "Ga 5.88 9.04 12.68", "Ga 3.19 7.56 12.64", "Ga 5.66 3.01 12.64", "N -0.60 7.77 12.63", "N 1.87 3.22 12.63", "Ga 2.79 1.52 12.61", "Ga 0.32 6.07 12.61", "N -3.31 6.27 12.60", "N -0.84 1.72 12.60", "N 4.60 4.66 12.59", "N 7.07 0.12 12.59", "N -2.16 3.99 10.81", "N -4.63 8.54 10.81", "Ga -0.91 8.34 10.79", "Ga 1.56 3.79 10.79", "N 3.09 0.95 10.78", "N 0.62 5.50 10.78", "N 3.42 7.02 10.78", "N 5.89 2.47 10.78", "Ga 4.34 5.31 10.78", "Ga 6.81 0.76 10.78", "Ga 7.13 6.83 10.78", "Ga 9.60 2.28 10.78"]}, "run_times": ["r²SCAN+rVV10 relaxation of the starting surface in our DFT code, with other functionals' single points (144 atoms): 1,325 s on 16 vCPUs (Intel Xeon).", "r²SCAN+rVV10 relaxations of a gas in our DFT code, with other functionals' single points, 3 runs (2 to 4 atoms): 56 to 1,851 s each on 8 vCPUs (AMD EPYC, Intel Xeon).", "relaxations with the treatment undone, on the learned potential PET-MAD-S (1.6): 36 s on 16 vCPUs (AMD EPYC 9755).", "HSE06 single points in our DFT code, from r²SCAN+rVV10's states, 2 runs (144 to 160 atoms): 49 to 109 s each on one H100.", "basin hopping on the learned potentials PET-MAD-XS and PET-MAD-S (1.6) (160 atoms): 4,052 s on 32 vCPUs (AMD EPYC).", "basin hopping on the learned potentials PET-MAD-XS and PET-MAD-S (1.6), 2 runs (160 atoms): 6,989 to 11,311 s each on 16 vCPUs (AMD EPYC, Intel Xeon).", "r²SCAN+rVV10 relaxations of a coverage's candidates in our DFT code, with other functionals' single points, 2 runs (160 atoms): 977 to 2,892 s each on 16 vCPUs (AMD EPYC, AMD EPYC 9755).", "relaxations with a learned potential, and not DFT, 4 runs (160 atoms): 1 to 3 s each on one shared H100.", "r²SCAN+rVV10 relaxations of the surfaces that products leave behind, in our DFT code, with other functionals' single points (156 atoms): 2,652 s on 16 vCPUs (AMD EPYC 9755)."]}